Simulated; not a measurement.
{"formula": "NaTlMn2I8", "space_group": "P-3", "property": "electric field gradients and quadrupole couplings", "method": {"name": "r²SCAN+U+rVV10 (U = 1.7 eV on Mn)", "program": "dft", "known_error": "In our tests on 74 crystals, none a known magnet or with a U, 83 quadrupole couplings lay typically 10% from the measured ones, but small ones can be far off, and in four salts with nearly degenerate d orbitals Fe's Mössbauer splittings were mostly 1.6 to 3 times too large."}, "notes": ["The gradients are for atoms at rest. Vzz is the tensor's principal value of largest size. A coupling is the size of eQVzz/h, for the isotope's tabulated quadrupole moment Q (Stone, IAEA, INDC(NDS)-0833, 2021). A site's number counts its element's sites in the structure's order.", "Spin–orbit coupling is left out, which can move the gradients at and beside Tl and I. In our tests it moved some heavy elements' by next to nothing, and Bi's in Bi₂Se₃ by over half.", "We haven't compared a gradient at Tl with measurement, so the known error doesn't cover it.", "The gradients are those of the magnetic state, whose order, uneven filling of the orbitals or slight distortion can give a site a gradient or an asymmetry that the structure's symmetry forbids. Where it makes a site's atoms differ, the largest is given. An NQR line leaves out the hyperfine field of that order, which would split it.", "The remaining notes are on the crystal's structure and ground state.", "r²SCAN+U+rVV10 can choose the wrong magnetic order, or give one to a crystal that really has none."], "caution": "Some of these results are doubtful; see the notes after them.", "structure": {"cell": {"a": 7.045, "c": 10.978}, "sites": [["Na", "1a", 0, 0, 0], ["Tl", "1b", 0, 0, 0.5], ["Mn", "2d", "1/3", "2/3", 0.2618], ["I", "2d", "1/3", "2/3", 0.5038], ["I", "6g", 0.0299, 0.3417, 0.8113]], "relaxed_in": "r²SCAN+U+rVV10 (U = 1.7 eV on Mn)", "starting_structure": "a calculated one from the Alexandria database"}, "values": {"sites": {"Na": {"Vzz_1e21_V_per_m2": -0.32, "asymmetry": 0.0, "isotope": "23Na", "quadrupole_coupling_size_MHz": 0.795, "highest_NQR_line_MHz": 0.398}, "Tl": {"Vzz_1e21_V_per_m2": 1.56, "asymmetry": 0.0}, "Mn": {"Vzz_1e21_V_per_m2": -1.01, "asymmetry": 0.0, "isotope": "55Mn", "quadrupole_coupling_size_MHz": 8.06, "highest_NQR_line_MHz": 2.42}, "I1": {"Vzz_1e21_V_per_m2": 6.17, "asymmetry": 0.0, "Vzz_axis": "along c (towards a neighbouring Mn)", "isotope": "127I", "quadrupole_coupling_size_MHz": 103, "highest_NQR_line_MHz": 30.8}, "I2": {"Vzz_1e21_V_per_m2": 22.5, "asymmetry": 0.98, "isotope": "127I", "quadrupole_coupling_size_MHz": 375, "highest_NQR_line_MHz": 99.5}}}, "ground_state": {"method": "r²SCAN+U+rVV10", "program": "dft", "energy_above_hull_meV_per_atom": 173, "magnetic_order": "ferromagnetic", "kind_of_order_is_decided_in_this_method": false}, "notes_on_the_results": {"notes": ["By Löwdin's projections, I1's p orbital along the axis of Vzz holds 1.77 electrons, and the two across it 1.80 each on average; I2's p orbital along the axis of Vzz holds 1.71 electrons, and the two across it 1.85 each on average. These counts move charge from anions to cations, so they compare only between sites with like neighbours, and to about 0.03 electron. In our tests an imbalance of under 0.2 electron followed the gradient poorly.", "At Na, Tl and Mn, a coarser mesh of k-points may change the gradient by up to a quarter, or by 0.04 × 10²¹ V/m² where it is small.", "Where the asymmetry is near 1, Vzz's sign and axis say little.", "The remaining notes are on the crystal's structure and ground state.", "The magnetic order is undecided, since the lowest states are too close to rank with confidence.", "The Mn ions lie on a symmetry axis and, by a rough count from the net moment, may have their d level partly filled. Uniform strains that split it led to no clearly lower state, but no run started from a Jahn–Teller distortion that alternates from ion to ion. So r²SCAN+U+rVV10 could have missed a gap that needs such a distortion, or an order of the orbitals or charges.", "The electrons with a U may settle in several states, and this is the lowest that a search found in this cell.", "The crystal comes out as a metal with its U, which suits insulators: a U favours moments, and an order of charges or orbitals that would open a gap can be missed.", "Spin–orbit coupling takes the ground state's density of states at the Fermi level from 0.44 to 0.62 per eV per atom. So large a change may come from a sharp peak, and is then unreliable."]}, "run_times": {"this_property": ["r²SCAN+U+rVV10 single point with electric field gradients, 2 runs (12 atoms, spin-polarised): 1.9 min (192 k-points) and 6.8 min (450 k-points) on 16 vCPUs (Intel Xeon).", "r²SCAN+U+rVV10 single point (12 atoms, 192 k-points, spin-polarised): 1.7 min on 16 vCPUs (Intel Xeon).", "Together these used 2.8 vCPU-hours."]}}